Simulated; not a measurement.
{"guest": "Cu", "face": "NiSi(111)", "about": "Cu in place of Ni, from the face inwards. That bears on whether it gathers at the face of a growing film of NiSi, or is buried in it. The face was cut from the crystal with a = 5.16, b = 3.36, c = 5.60 Å, with Ni and Si outermost.", "method": "Plane-wave PAW DFT in VASP 6.6.1, with its usual datasets at 450 eV. rev-vdW-DF2 made the structures, from the proposals of the learned potential PET-MAD. RPBE, BEEF-vdW and r²SCAN+rVV10 are single points on those, with all lengths scaled to each one's own lattice. The face is an ideal one, in a small cell with no other defect, and energies are electronic unless they say otherwise. The slab is Ni36Si40, 10.7 Å thick with its lowest 26 atoms held, in a cell of 0.77 nm² by 24.3 Å. Its k-mesh is 2×3 shifted for structures and 4×5 shifted for energies, which are extrapolated from a Gaussian smearing of 0.2 eV, and have a dipole correction. The slab's runs have no spin, and each state was tested for a magnet from one start in rev-vdW-DF2. As the clean slab relaxed, an atom moved by 0.33 Å from the ideal cut. Against rev-vdW-DF2's, lengths are +1.0% in RPBE, +0.5% in BEEF-vdW, -0.8% in r²SCAN+rVV10. The guest is counted from solid Cu, and the atom that it replaces from ferromagnetic solid Ni, which needn't be in equilibrium with this compound.", "search": "One Ni atom was replaced in each of 4 of its planes. At each site, PET-MAD relaxed 32 starts up to 1.5 Å off the site, and DFT the lowest one or two that stayed within 2.4 Å of it and left the other atoms on theirs. Any structure in which whole planes of the film had slid was set aside, even if lower, since these values are for the unfaulted film. The guest may be lower between the atoms, on top of the face, or where a neighbour has filled the site, none of which is sought here, and nor is any barrier.", "known_errors": ["Our check against measurements, mostly quoted ones, had only lone atoms in pure metals, with no halogen and only two on a lattice site. It added the interstitials' zero-point energies. For the deepest H's energy against the enthalpy of solution in the bulk, in 14 cases (H), rev-vdW-DF2 was off by a mean 0.11 eV (24% of their mean size), and by 21% in the changes between them, which met our mark. The first figure is 42% in RPBE, 52% in BEEF-vdW and 23% in r²SCAN+rVV10. For the face's state against the deepest, beside the enthalpy of segregation, in 15 cases (C, S, Si and H), rev-vdW-DF2 was off by a mean 0.29 eV (23% of their mean size), and by 56% in the changes between them, which missed our mark. The first figure is 25% in RPBE, 25% in BEEF-vdW and 30% in r²SCAN+rVV10. Those on a lattice site were off by 0.70 eV (50%) and 0.75 eV (79%), against measurements that we had marked beforehand as weak.", "In random samples, the differences between a case's states and tops moved by a mean 0.01 eV (1% of their mean size) and at most 0.10 eV, in 174 cases, with two more k-points each way in rev-vdW-DF2. Lone atoms' formation energies then moved by a mean 0.01 eV (1% of their mean size) and at most 0.14 eV, in 171 cases. The Bader charges' grid wasn't tested.", "Our DFT code, a second code with its own datasets, differed on the energies between states and tops by a mean 0.02 eV (1% of their mean size) and at most 0.14 eV, in 122 cases, and in r²SCAN+rVV10 by a mean 0.02 eV (1% of their mean size) and at most 0.15 eV, in 122 cases. It didn't repeat the formation energies.", "On lattice sites, a larger slab moved those differences in rev-vdW-DF2 by a mean 0.11 eV (13% of their mean size) and at most 0.53 eV, in 18 cases, and the formation energies by a mean 0.09 eV (5% of their mean size) and at most 0.59 eV, in 20 cases.", "Between the atoms, a larger slab moved those differences in rev-vdW-DF2 by a mean 0.08 eV (4% of their mean size) and at most 0.37 eV, in 9 cases, and the formation energies by a mean 0.05 eV (4% of their mean size) and at most 0.20 eV, in 9 cases.", "With three times the starts, on the same potential, 1 of 119 states and 1 of 15 tops were new or over 0.05 eV lower."], "sites": [{"site_under_the_outermost_atoms_Å": 0.3, "the_guest_lies": "in the site", "formation_energy_eV": {"rev-vdW-DF2": 0.86, "RPBE": 0.83, "BEEF-vdW": 0.83, "r²SCAN+rVV10": 0.89, "range": "0.06 eV, 7% of their mean size", "signs": "agree"}, "energy_over_that_at_4.0_Å_eV": {"rev-vdW-DF2": -0.39, "RPBE": -0.4, "BEEF-vdW": -0.43, "r²SCAN+rVV10": -0.4, "range": "0.04 eV, 10% of their mean size", "signs": "agree"}, "in_rev-vdW-DF2": {"move_off_the_site_Å": 0.19, "height_over_the_clean_face's_outermost_atoms_Å": -0.13, "nearest_neighbours_Å": {"Si": [2.37, 2.39, 2.39, 2.4, 2.51], "Ni": [2.58, 2.89]}, "bader_charge_e": -0.21, "largest_move_of_a_film_atom_Å": 0.23, "it_and_its_neighbours_Å": "Cu 0.00 0.00 -0.13; Si 0.44 -0.27 -2.44; Si 0.33 2.36 -0.22; Si 2.38 -0.20 0.01; Si -2.32 -0.58 -0.26; Si 1.00 -2.25 -0.61; Ni -1.98 1.61 -0.50; Ni 1.99 1.38 -1.71"}}, {"site_under_the_outermost_atoms_Å": 0.5, "the_guest_lies": "in the site", "formation_energy_eV": {"rev-vdW-DF2": 0.7, "RPBE": 0.7, "BEEF-vdW": 0.72, "r²SCAN+rVV10": 0.71, "range": "0.02 eV, 3% of their mean size", "signs": "agree"}, "energy_over_that_at_4.0_Å_eV": {"rev-vdW-DF2": -0.55, "RPBE": -0.52, "BEEF-vdW": -0.55, "r²SCAN+rVV10": -0.58, "range": "0.06 eV, 11% of their mean size", "signs": "agree"}, "in_rev-vdW-DF2": {"move_off_the_site_Å": 0.1, "height_over_the_clean_face's_outermost_atoms_Å": -0.44, "nearest_neighbours_Å": {"Si": [2.37, 2.41, 2.44, 2.45, 2.51], "Ni": [2.58, 2.61, 2.73]}, "bader_charge_e": -0.15, "largest_move_of_a_film_atom_Å": 0.22, "it_and_its_neighbours_Å": "Cu 0.00 0.00 -0.44; Si -0.02 -2.37 -0.27; Si -0.98 2.14 0.10; Si 0.08 0.64 -2.79; Si -2.45 0.13 -0.59; Si 2.37 0.79 -0.19; Ni 2.09 -1.49 -0.28; Ni 0.95 2.26 -1.34; Ni 0.08 -1.64 -2.62"}}, {"site_under_the_outermost_atoms_Å": 1.7, "the_guest_lies": "in the site", "formation_energy_eV": {"rev-vdW-DF2": 1.11, "RPBE": 1.1, "BEEF-vdW": 1.13, "r²SCAN+rVV10": 1.14, "range": "0.04 eV, 4% of their mean size", "signs": "agree"}, "energy_over_that_at_4.0_Å_eV": {"rev-vdW-DF2": -0.14, "RPBE": -0.12, "BEEF-vdW": -0.14, "r²SCAN+rVV10": -0.15, "range": "0.03 eV, 22% of their mean size", "signs": "agree"}, "in_rev-vdW-DF2": {"move_off_the_site_Å": 0.05, "height_over_the_clean_face's_outermost_atoms_Å": -1.68, "nearest_neighbours_Å": {"Si": [2.31, 2.38, 2.44, 2.47, 2.47, 2.49], "Ni": [2.64, 2.66, 2.7, 2.73]}, "bader_charge_e": -0.26, "largest_move_of_a_film_atom_Å": 0.15, "it_and_its_neighbours_Å": "Cu 0.00 0.00 -1.68; Si 1.73 0.14 -3.20; Si -1.37 1.57 -2.83; Si 0.36 -1.57 0.15; Si -1.64 -1.65 -2.49; Si -1.71 0.97 -0.19; Si 0.67 1.88 -0.19; Ni 2.26 -1.32 -1.37; Ni 0.91 2.31 -2.61; Ni -1.90 -1.32 -0.29; Ni 0.09 -1.48 -3.98"}}, {"site_under_the_outermost_atoms_Å": 4.0, "the_guest_lies": "in the site", "formation_energy_eV": {"rev-vdW-DF2": 1.25, "RPBE": 1.23, "BEEF-vdW": 1.26, "r²SCAN+rVV10": 1.29, "range": "0.06 eV, 5% of their mean size", "signs": "agree"}, "in_rev-vdW-DF2": {"move_off_the_site_Å": 0.04, "height_over_the_clean_face's_outermost_atoms_Å": -3.95, "nearest_neighbours_Å": {"Si": [2.33, 2.39, 2.4, 2.41, 2.45, 2.45], "Ni": [2.63, 2.67, 2.69, 2.71]}, "bader_charge_e": -0.26, "largest_move_of_a_film_atom_Å": 0.07, "it_and_its_neighbours_Å": "Cu 0.00 0.00 -3.95; Si -1.74 -0.18 -2.40; Si -0.88 -1.75 -5.32; Si 1.33 -1.57 -2.72; Si -0.62 1.47 -5.75; Si 1.64 1.62 -3.13; Si 1.73 -0.99 -5.39; Ni 1.70 1.30 -5.47; Ni -2.30 1.32 -4.19; Ni -0.93 -2.34 -3.01; Ni -0.11 1.48 -1.68"}}], "run_times": ["rev-vdW-DF2 single points on a crystal at several volumes in VASP, 3 runs (1 to 8 atoms): 356 to 1,259 s each on 16 vCPUs (AMD EPYC).", "RPBE single points on a crystal at several volumes in VASP, 3 runs (1 to 8 atoms): 24 to 200 s each on 16 vCPUs (AMD EPYC).", "BEEF-vdW single points on a crystal at several volumes in VASP, 3 runs (1 to 8 atoms): 333 to 592 s each on 16 vCPUs (AMD EPYC).", "r²SCAN+rVV10 single points on a crystal at several volumes in VASP, 3 runs (1 to 8 atoms): 81 to 719 s each on 16 vCPUs (AMD EPYC).", "a search with the learned potential PET-MAD, 5 runs (76 atoms): 60 to 63 s each on 16 vCPUs (AMD EPYC).", "rev-vdW-DF2 relaxation of a slab in VASP, with the learned potential PET-MAD choosing the steps, 6 runs (76 atoms): 478 to 814 s each on 16 vCPUs (AMD EPYC, Intel Xeon).", "rev-vdW-DF2 single point on a slab in VASP, with Bader's charges by critic2, 5 runs (76 atoms): 755 to 1,053 s each on 16 vCPUs (AMD EPYC, Intel Xeon).", "RPBE, BEEF-vdW and r²SCAN+rVV10 single points on a slab in VASP, 5 runs (76 atoms): 2,737 to 5,326 s each on 16 vCPUs (AMD EPYC, Intel Xeon).", "rev-vdW-DF2 test for spin in VASP, 5 runs (76 atoms): 2,414 to 6,847 s each on 16 vCPUs (AMD EPYC)."]}